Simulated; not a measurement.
{"formula": "CsAg2RuBr8", "space_group": "P-1", "property": "Mössbauer parameters", "of": {"nucleus": "99Ru"}, "method": {"name": "r²SCAN+rVV10", "program": "dft", "known_error": "In our tests its isomer shifts missed 11 measured ones by 0.06 mm/s on average, of a range of 1.9."}, "notes": ["The parameters are for atoms at rest. Velocities are for the γ ray of 89.4 keV. The coupling is eQVzz, for the excited level's tabulated quadrupole moment Q of +231 mb (Stone, IAEA, INDC(NDS)-0833, 2021).", "The hyperfine field rests on the calculated magnetic order, leaves out its orbital and dipolar parts, which can be as large, and isn't given as a value. In our tests on two oxides, with parallel spins, it was 0.9 and 2.9 times the measured one.", "The isomer shift is against Ru metal, from the density at the nucleus by a straight line that is fitted to the measured shifts of 11 sites. Four of those are complex ions, which we calculated in salts of our own choice. We haven't compared this nucleus's calculated couplings with measured ones.", "The gradients are those of the magnetic state, whose order, uneven filling of the orbitals or slight distortion can give a site a gradient or an asymmetry that the structure's symmetry forbids.", "The gradient at Ru depends on how its open d shell is filled, which spin–orbit coupling, left out here, can change. In our tests on four salts of Fe with nearly degenerate d orbitals, the splittings were mostly 1.6 to 3 times too large.", "The remaining notes are on the crystal's structure and ground state.", "Without a U, r²SCAN+rVV10 can turn an insulating oxide or halide with moments into a metal.", "r²SCAN+rVV10 can give a metal moments that are too large, or that the real one lacks, and can choose the wrong order."], "caution": "The crystal's structure or ground state is in some doubt; see the notes after the results.", "values": {"sites": {"Ru": {"isomer_shift_mm_per_s": -0.45, "quadrupole_coupling_mm_per_s": -0.47, "Vzz_1e21_V_per_m2": -6.0, "asymmetry": 0.56, "Vzz_axis": "at 62° to its shortest bond (to Br)", "contact_hyperfine_field_T": null}}}, "structure": {"cell": {"a": 6.826, "b": 6.482, "c": 9.401, "alpha": 72.98, "beta": 80.11, "gamma": 62.54}, "sites": [["Cs", "1a", 0, 0, 0], ["Ag", "2i", 0.4233, 0.3361, 0.3274], ["Ru", "1b", 0, 0, 0.5], ["Br", "2i", 0.145, 0.6611, 0.7178], ["Br", "2i", 0.2081, 0.1828, 0.57], ["Br", "2i", 0.3194, 0.7901, 0.3413], ["Br", "2i", 0.3786, 0.305, 0.0704]], "relaxed_in": "r²SCAN+rVV10", "starting_structure": "a calculated one from the Alexandria database"}, "ground_state": {"method": "r²SCAN+rVV10", "program": "dft", "energy_above_hull_meV_per_atom": 68, "magnetic_order": "antiferromagnetic"}, "notes_on_the_results": {"notes": ["At Ru the calculation gives a contact hyperfine field of size 28.5 T.", "By Löwdin's projections, Ru's d orbitals hold 6.76 electrons, and dxy + dx²−y² − (dxz + dyz)/2 − dz² is −0.19, with z along the axis of Vzz. These counts move charge from anions to cations, so they compare only between sites with like neighbours, and to about 0.03 electron. A positive imbalance makes Vzz more positive, but uneven p orbitals, which aren't counted, often outweigh it.", "The remaining notes are on the crystal's structure and ground state.", "The crystal's relaxation moved far from the starting structure.", "Started from a learned potential's guess instead, DFT relaxes the crystal into another form, with space group P-1 and 29.17 Å³ per atom, which is 10 meV per atom lower, and which the energy above the hull doesn't count.", "The ground state leaves out spin–orbit coupling, which is strong on Ru, and can change or remove the moments, and with them the order and any gap."]}, "run_times": {"this_property": ["r²SCAN+rVV10 single point with electric field gradients, 2 runs (24 atoms, spin-polarised): 6.0 min (140 k-points) and 7.9 min (300 k-points) on 16 vCPUs (Intel Xeon).", "r²SCAN+rVV10 single point (24 atoms, 128 k-points, spin-polarised): 5.3 min on 16 vCPUs (Intel Xeon).", "Together these used 5.1 vCPU-hours."]}}